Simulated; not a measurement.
{"formula": "CsTlTeSe3", "space_group": "Cmcm", "property": "Bader charges", "method": {"name": "r²SCAN+rVV10, with Bader's analysis of the density", "program": "our DFT code", "known_error": "In our tests on over 100 crystals, our DFT code's and VASP's mean charges of an element differed by 0.01 e in the median, and by about 0.3 e at most, in perchlorates, where our DFT code's match a calculation with all the electrons."}, "notes": ["Sites are numbered by element in the order of the structure's list, and are given only where an element's atoms differ by 0.05 e or more.", "A Bader charge is not an oxidation state: in a salt it's usually smaller, and in an alloy it also counts how the atoms share the space.", "Our own script averages the atoms' charges, and gives any maximum of the density on a bond between two like atoms of a non-metal or metalloid to those atoms.", "The values leave out spin–orbit coupling.", "The remaining notes are on the crystal's structure and ground state.", "The ground state's two gaps alone don't show whether spin–orbit coupling has inverted the bands."], "caution": "The crystal's structure or ground state is in some doubt; see the notes after the results.", "structure": {"cell": {"a": 5.346, "b": 13.63, "c": 12.45}, "sites": [["Cs", "4c", 0, 0.2567, 0.25], ["Tl", "4a", 0, 0, 0], ["Te", "4c", 0, 0.5326, 0.25], ["Se", "4c", 0, 0.9704, 0.25], ["Se", "8f", 0, 0.3575, 0.5896]], "relaxed_in": "r²SCAN+rVV10", "starting_structure": "a calculated one from the Alexandria database"}, "values": {"mean_charges_e": {"Cs": 0.81, "Tl": 0.55, "Te": 0.71, "Se": -0.69}, "charges_of_unlike_sites_e": {"Se1": -0.72, "Se2": -0.67}, "mean_basin_volumes_Å3": {"Cs": 40.3, "Tl": 34.8, "Te": 27.7, "Se": 41.3}}, "ground_state": {"method": "r²SCAN+rVV10", "program": "our DFT code", "energy_above_hull_meV_per_atom": 88, "magnetic_order": "none"}, "notes_on_the_results": {"notes": ["The remaining notes are on the crystal's structure and ground state.", "In r²SCAN+rVV10, a gap as narrow as this crystal's is often half the real one, or less."]}, "run_times": {"this_property": ["Our DFT code, r²SCAN+rVV10 single point with Bader charges (12 atoms, 80 k-points): 41 s on 4 vCPUs (Intel Xeon)."]}}